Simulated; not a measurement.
{"formula": "Rb2Pa2NpSe6", "space_group": "C2/m", "property": "band gap", "method": {"name": "HSE06, without phonons or spin–orbit coupling", "program": "dft", "known_error": "We have no test on such magnets, and in our tests on four magnetic dioxides of actinides HSE06 missed the measured gap by 0.3 eV on average."}, "notes": ["Whether the gap is direct is judged in the zone of the magnetic cell, which is twice as large as the crystal's primitive cell and folds its bands.", "HSE06 with spin–orbit coupling isn't set up here for magnets.", "Spin–orbit coupling, which is left out, splits a partly filled f shell, and may change this gap markedly.", "The remaining notes are on the crystal's structure and ground state.", "Few compounds of Pa have been made, so a missing competing phase is likelier than usual.", "A partly filled 5f shell has several states in r²SCAN, and a calculation can end in one that is up to 0.1 eV per atom above the lowest, with another gap and another ranking of the magnetic orders.", "The ground state's moments on protactinium and neptunium are the spins alone, without the orbital moments that spin–orbit coupling brings. The real moments on protactinium and neptunium, and their order, may be quite different, or they may vanish.", "r²SCAN puts the filled 5f levels of protactinium and neptunium too high and the empty ones too low, so the real gap may be much wider than r²SCAN's.", "The ground state's band edges weren't searched for again with spin–orbit coupling, so its gap with that may be too wide. The ground state's two gaps alone don't show whether spin–orbit coupling has inverted the bands.", "r²SCAN+rVV10 can choose the wrong magnetic order, or give one to a crystal that really has none."], "caution": "The crystal's structure or ground state is in some doubt; see the notes after the results.", "values": {"band_gap_eV": 0.33, "gap_type": "indirect", "least_direct_gap_eV": 0.37, "band_gap_with_spin_orbit_eV": null}, "structure": {"cell": {"a": 7.38, "b": 12.67, "c": 8.395, "beta": 106.46}, "sites": [["Rb", "4g", 0, 0.1672, 0], ["Pa", "4h", 0, 0.3383, 0.5], ["Np", "2c", 0, 0, 0.5], ["Se", "4i", 0.2676, 0, 0.2978], ["Se", "8j", 0.2319, 0.1705, 0.6956]], "relaxed_in": "r²SCAN+rVV10", "starting_structure": "a calculated one from the Alexandria database"}, "ground_state": {"method": "r²SCAN+rVV10", "program": "dft", "energy_above_hull_meV_per_atom": 42, "band_gap_eV": 0.18, "band_gap_with_spin_orbit_eV": 0.11, "magnetic_order": "antiferromagnetic", "kind_of_order_is_decided_in_this_method": false}, "notes_on_the_results": {"notes": ["The remaining notes are on the crystal's structure and ground state.", "The magnetic order is undecided, since the lowest states are too close to rank with confidence.", "The gap depends on the order: in r²SCAN+rVV10 and on the same k-points, another state, with a net moment of 1.0 μB per formula unit, has a gap that is 0.09 eV narrower.", "A run with spin–orbit coupling can settle in several states, so it was started both afresh and from the saved density of a run without the coupling. The start from the density gives the values with the coupling, since it ended 25 meV per Pa or Np atom below the fresh start, which had a gap of 0.07 eV. These starts can't rule out a still lower state. Each run that read the density was on the DFT code, and its time includes a repeat of the run that saved it."]}, "run_times": {"this_property": ["HSE06 single point with band energies, 3 runs (22 atoms, 12 k-points, spin-polarised): from 19 min to 39 min (both of those: bands at 4 k-points) on 32 vCPUs (Intel Xeon), summing to 91 min.", "PBEsol+U single point, 2 runs (22 atoms, 4 k-points, spin-polarised): 53 s to 9.8 min each on 4 vCPUs (Intel Xeon).", "PBEsol+U search for the lowest filling of the orbitals (22 atoms, 4 k-points, spin-polarised, light settings): 18 min on 4 vCPUs (Intel Xeon).", "Together these used 50 vCPU-hours."]}}